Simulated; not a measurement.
{"formula": "Na3FeO4", "space_group": "P2/c", "property": "orbital make-up of the electronic states", "method": {"name": "r²SCAN+U (U = 2.5 eV on Fe), with Löwdin's projections of the states", "program": "our DFT code", "known_error": "In our tests on eleven compounds of Cr to Ni, VASP's U, which acts on other orbitals than our DFT code's, gave the d states 1 to 9 points more of the valence edge, in one made the lowest empty state another band's, and moved the d states' centre up by up to 0.4 eV and the anion's p down by up to 0.6 in the five where those were compared, while another choice of orbitals often changes a share by 10 to 60% of itself."}, "notes": ["Our DFT code projects the states on free atoms' orbitals, made orthogonal by Löwdin's method, and our own script averages over energy, so counts and shares are approximate.", "A shell's centre is the mean energy of the middle 80% of its filled states, over all its element's atoms, and its marks are the means around their 10% and 90% points. Its count includes its share of the bonds, so a formally empty shell has one too.", "What a shell has below the lowest energy that is counted, as in the 2s bands of N, O and F, is left out, so its count can be short.", "Energies are from the valence-band top, and states are counted down to −12 eV. A shell may have gaps between its marks, so its centre is a mean and needn't be a level. Weight in a distant band can pull a mark far out, and the centre too.", "The U lowers the filled states of the shell that it acts on and raises the empty ones, so these figures depend on its size.", "The shares of the highest filled and the lowest empty state are means over any states that are degenerate with them. Those within 0.3 eV can differ, since a flatter band nearby can outweigh that state.", "The rest of the states lies in shells that aren't named, such as most elements' outer s, or in no orbital, as between the atoms. Most metals' empty p shells aren't projected on, so their neighbours' counts and shares take in part of that weight.", "The remaining notes are on the crystal's structure and ground state.", "In our tests on oxides, the gap in r²SCAN with a U missed measured ones by 0.5 eV on average, and was about as often too wide as too narrow.", "r²SCAN+U can choose the wrong magnetic order, or give one to a crystal that really has none."], "caution": "The crystal's structure or ground state is in some doubt; see the notes after the results.", "values": {"filled_shells": {"Fe 3d": {"electrons_per_atom": 5.6, "centre_eV": -4.99, "lower_mark_eV": -6.3, "upper_mark_eV": -1.9}, "O 2p": {"electrons_per_atom": 5.0, "centre_eV": -1.83, "lower_mark_eV": -4.2, "upper_mark_eV": -0.3}}, "shares_within_0.3_eV_of_the_valence_band_top_percent": {"O 2p": 97, "Fe 3d": 1, "the rest": 2}, "shares_within_0.3_eV_of_the_conduction_band_bottom_percent": {"O 2p": 61, "Fe 3d": 33, "the rest": 6}, "shares_of_the_highest_filled_state_percent": {"O 2p": 97, "Fe 3d": 1, "the rest": 2}, "shares_of_the_lowest_empty_state_percent": {"O 2p": 58, "Fe 3d": 35, "the rest": 7}}, "structure": {"cell": {"a": 5.653, "b": 6.368, "c": 5.187, "beta": 109.76}, "sites": [["Na", "2e", 0, 0.1168, 0.25], ["Na", "2e", 0, 0.6272, 0.25], ["Na", "2f", 0.5, 0.3817, 0.25], ["Fe", "2f", 0.5, 0.8735, 0.25], ["O", "4g", 0.284, 0.321, 0.5506], ["O", "4g", 0.3124, 0.097, 0.9915]], "relaxed_in": "r²SCAN+U (U = 2.5 eV on Fe)", "starting_structure": "a calculated one from the Materials Project"}, "ground_state": {"method": "r²SCAN+U", "program": "our DFT code", "energy_above_hull_meV_per_atom": 21, "magnetic_order": "antiferromagnetic"}, "notes_on_the_results": {"notes": ["The remaining notes are on the crystal's structure and ground state.", "Another structure of this formula, one from the Materials Project in space group C2/m, lies 9 meV per atom below the crystal."]}, "run_times": {"this_property": ["Our DFT code, r²SCAN+U single point with density of states (32 atoms, 60 k-points, 594-point k-mesh for the density of states, spin-polarised): 83 s on 16 vCPUs (Intel Xeon)."]}}